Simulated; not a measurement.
{"material": "amorphous Al₄₆Lu₃₈Hf₁₆ oxide", "nominal_atomic_percent": {"Al": 17.83, "Hf": 6.2, "Lu": 14.73, "O": 61.24}, "how_its_cells_were_made": "The learned potential PET-MAD-S 1.6 cooled 6 melts of about 98 atoms (starting temperature 3400 to 4100 K) at 75 to 90 K/ps, with its pressure corrected to DFT's, to 45% of their starting temperature, and then to 300 K in a few ps. VASP, in r²SCAN+rVV10 without spin, then relaxed each glass's atoms and volume at 0 K. Springs kept the hot anions from pairing. So fast a quench leaves more disorder than a real glass has, and the composition may really crystallise or unmix.", "cell": "Number 4 of 6. One cell's values scatter about the glass's.", "atoms_in_the_cell": {"Al": 17, "Hf": 6, "Lu": 15, "O": 60}, "structure": {"method": "A learned potential's quench, last relaxed in r²SCAN+rVV10 by our DFT code.", "cubic_cell_side_angstrom": 10.719, "positions_angstrom": {"Al": [[6.48, 0.23, 2.18], [8.8, 2.75, 7.38], [9.4, 6.97, 8.36], [6.26, 7.92, 3.58], [2.2, 6.37, 1.44], [6.44, 9.07, 10.34], [2.32, 4.49, 4.01], [4.26, 6.87, 10.35], [6.23, 1.81, 6.23], [8.54, 3.54, 4.78], [4.51, 10.36, 8.51], [2.12, 0.01, 7.39], [5.29, 4.54, 0.33], [2.12, 0.83, 10.16], [7.6, 5.7, 2.53], [3.21, 7.47, 4.13], [10.24, 4.1, 2.31]], "Hf": [[2.85, 2.42, 1.91], [8.58, 6.41, 5.54], [6.54, 1.73, 9.95], [9.1, 1.61, 1.43], [4.11, 9.56, 1.5], [9.53, 10.01, 9.44]], "Lu": [[0.11, 4.46, 6.61], [9.07, 9.01, 3.36], [0.43, 1.52, 4.44], [2.72, 2.81, 6.88], [9.51, 7.05, 0.59], [1.66, 8.53, 9.73], [3.9, 0.35, 4.81], [0.57, 8.48, 5.9], [0.64, 4.02, 9.95], [5.25, 4.76, 5.14], [3.26, 6.21, 7.23], [5.84, 2.97, 2.76], [7.12, 9.3, 6.82], [6.98, 5.24, 8.47], [1.2, 9.98, 2.33]], "O": [[1.38, 3.42, 5.24], [1.04, 9.43, 7.76], [9.11, 2.95, 3.15], [9.77, 4.88, 4.76], [2.84, 0.4, 1.14], [8.16, 0.06, 2.62], [3.19, 7.26, 9.06], [3.2, 10.06, 9.66], [9.87, 7.53, 4.65], [9.26, 5.51, 2.06], [9.98, 3.3, 0.72], [0.62, 10.5, 10.35], [3.85, 3.7, 3.37], [10.43, 6.58, 6.99], [1.92, 0.91, 5.92], [2.11, 1.4, 8.45], [1.88, 2.52, 0.11], [3.75, 10.17, 6.95], [0.04, 0.99, 2.28], [10.18, 3.23, 8.32], [4.9, 6.94, 4.11], [5.31, 5.52, 7.05], [1.28, 3.83, 2.62], [5.9, 10.57, 0.48], [2.48, 7.65, 5.72], [5.59, 5.91, 9.88], [7.53, 7.44, 2.4], [7.36, 8.19, 4.94], [8.14, 8.81, 10.41], [0.82, 6.0, 0.39], [6.12, 0.15, 5.76], [1.92, 4.59, 7.96], [6.49, 3.65, 9.88], [4.58, 2.42, 6.0], [5.95, 9.32, 8.66], [5.01, 1.0, 2.93], [3.65, 5.62, 0.72], [2.26, 6.25, 3.21], [5.14, 8.18, 0.39], [5.01, 1.25, 8.87], [2.37, 1.23, 3.48], [3.15, 9.17, 3.41], [6.34, 4.83, 1.75], [3.19, 5.06, 5.46], [2.55, 8.17, 1.06], [7.26, 2.01, 7.72], [6.83, 2.91, 4.87], [8.93, 9.98, 7.6], [8.88, 5.8, 9.53], [4.58, 2.97, 0.89], [8.29, 4.44, 6.77], [5.73, 9.37, 2.79], [7.91, 7.19, 7.41], [8.54, 0.93, 10.19], [10.38, 8.6, 1.77], [7.29, 5.37, 4.25], [10.3, 8.04, 9.42], [7.03, 1.91, 1.37], [9.49, 2.34, 5.8], [0.16, 9.97, 4.33]]}}, "density": {"method": "The volume that VASP's r²SCAN+rVV10 gave after the learned potential's quench.", "known_error": "It was 4% from the measured density (root mean square) in 45 oxide glasses and dense films.", "g_per_cm3": 6.9}, "thermal_conductivity": {"method": "Calculated by the harmonic theory of Allen and Feldman, in r²SCAN+rVV10 without spin, by our plane-wave PAW DFT code. That relaxed the cell's atoms again at its volume, to 0.003 eV/Å, and found its force constants by perturbation theory, at 500 eV and Γ. They were interpolated to 4×4×4 wavevectors, with the long-ranged forces of the Born charges. A mode's diffusivity sums its couplings to the others by the heat flux, and we gave that sum's delta function a Gaussian's standard deviation of 1.3 meV, which is four spacings of the lower half of the modes. The modes have Bose–Einstein statistics, and the structure is frozen at every temperature. Anharmonicity, the long free paths of sound waves, any electrons' heat and a film's interfaces are left out.", "known_error": "It usually reads low, and it failed its check on films. For about 55 bulk oxide glasses at room temperature, it gave a median 0.8 of the measured value, and 0.65 to 1.1 for eight in ten. About a quarter of those were measured as diffusivities, which we multiplied by our own heat capacities. For 19 oxide and nitride films the median was 0.8 too, but that range was 0.5 to 1.6, and it predicted the changes between one laboratory's films no better than assuming none. In–Zn and In–Ga–Zn oxides read 0.45 to 0.75, and no oxide of Hf or Zr could be checked. Other temperatures are nearly unchecked, and the cold values can be much lower still, as Si₃N₄'s was at 100 K.", "at_300_k_w_per_m_k": 0.713, "along_x_y_and_z_at_300_k_w_per_m_k": [0.778, 0.682, 0.68], "by_temperature_w_per_m_k": {"100 K": 0.346, "150 K": 0.477, "200 K": 0.58, "250 K": 0.656, "300 K": 0.713, "400 K": 0.787, "500 K": 0.829, "600 K": 0.854}}, "dielectric_response": {"method": "Perturbation theory in r²SCAN+rVV10 by our DFT code, on a shifted 2×2×2 mesh, with the ions' part from the harmonic modes at Γ. One soft mode can dominate that part in a cell.", "known_error": "These weren't themselves checked against measurements. In 356 oxide cells both constants were a median 2% above those of a method in VASP, whose static constant erred by about 25% against measured oxides. That one was 1.6 to 1.8 times too high for five of nine films with much La or Zr, and only 0.4 to 0.6 of the four highest measured constants, those of Nb₂O₅, SrTa₂O₆, LaLuO₃ and a bismuth borate.", "electronic_dielectric_constant": 3.48, "static_dielectric_constant": 14.2, "mean_born_charges_e": {"Al": 2.76, "Hf": 4.6, "Lu": 3.59, "O": -2.14}}, "run_times": ["r²SCAN+rVV10 relaxation, perturbation theory with a field and Allen–Feldman sums in our DFT code (98 atoms): 706 s on 16 vCPUs (AMD EPYC)."]}